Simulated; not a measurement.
{"formula": "CuAg2Zn3", "space_group": "C2/m", "property": "electric field gradients and quadrupole couplings", "method": {"name": "r²SCAN", "program": "dft", "known_error": "In our tests on 74 crystals, 83 quadrupole couplings of various elements lay typically 10% from the measured ones, and within 25% four times in five, though small ones can be far off."}, "notes": ["The gradients are for atoms at rest. Vzz is the tensor's principal value of largest size. A coupling is the size of eQVzz/h, for the isotope's tabulated quadrupole moment Q (Stone, IAEA, INDC(NDS)-0833, 2021). A site's number counts its element's sites in the structure's order."], "caution": "Some of these results are doubtful; see the notes after them.", "values": {"sites": {"Cu": {"Vzz_1e21_V_per_m2": 0.67, "asymmetry": 0.04, "Vzz_axis": "at 34° to its shortest bond (to Zn)", "isotope": "63Cu", "quadrupole_coupling_size_MHz": 3.54, "highest_NQR_line_MHz": 1.77}, "Ag1": {"Vzz_1e21_V_per_m2": 2.47, "asymmetry": 0.08}, "Ag2": {"Vzz_1e21_V_per_m2": 3.76, "asymmetry": 0.07}, "Ag3": {"Vzz_1e21_V_per_m2": 3.78, "asymmetry": 0.08}, "Zn1": {"Vzz_1e21_V_per_m2": -2.28, "asymmetry": 0.61, "isotope": "67Zn", "quadrupole_coupling_size_MHz": 6.73, "highest_NQR_line_MHz": 1.9}, "Zn2": {"Vzz_1e21_V_per_m2": -2.25, "asymmetry": 0.58, "isotope": "67Zn", "quadrupole_coupling_size_MHz": 6.64, "highest_NQR_line_MHz": 1.88}}}, "structure": {"cell": {"a": 4.812, "b": 8.414, "c": 8.882, "beta": 100.99}, "sites": [["Cu", "4g", 0, 0.3327, 0], ["Ag", "2a", 0, 0, 0], ["Ag", "2d", 0, 0.5, 0.5], ["Ag", "4h", 0, 0.1658, 0.5], ["Zn", "4i", 0.2692, 0, 0.7619], ["Zn", "8j", 0.2451, 0.3255, 0.7616]], "relaxed_in": "r²SCAN", "starting_structure": "a calculated one from the Alexandria database"}, "ground_state": {"method": "r²SCAN", "program": "dft", "energy_above_hull_meV_per_atom": 70, "magnetic_order": "none"}, "notes_on_the_results": {"notes": ["At Cu, a coarser mesh of k-points changes the gradient by 16%.", "By Löwdin's projections, Cu's d orbitals hold 9.83 electrons, and dxy + dx²−y² − (dxz + dyz)/2 − dz² is +0.02, with z along the axis of Vzz. These counts move charge from anions to cations, so they compare only between sites with like neighbours, and to about 0.03 electron. A positive imbalance makes Vzz more positive, but uneven p orbitals, which aren't counted, often outweigh it.", "At Ag1, Ag2, Ag3, Zn1 and Zn2, a coarser mesh of k-points may change the gradient by up to a quarter, or by 0.04 × 10²¹ V/m² where it is small."]}, "run_times": {"this_property": ["r²SCAN single point with electric field gradients, 2 runs (12 atoms): 26 s (480 k-points) and 84 s (1,183 k-points) on 16 vCPUs (Intel Xeon).", "r²SCAN single point (12 atoms, 480 k-points): 35 s on 16 vCPUs (Intel Xeon).", "Together these used 39 vCPU-minutes."]}}